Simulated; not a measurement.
{"formula": "La2HTe2F", "space_group": "P-6m2", "property": "electric field gradients and quadrupole couplings", "method": {"name": "r²SCAN", "program": "dft", "known_error": "In our tests on 74 crystals, 83 quadrupole couplings of various elements lay typically 10% from the measured ones, and within 25% four times in five, though small ones can be far off."}, "notes": ["The gradients are for atoms at rest. Vzz is the tensor's principal value of largest size. A coupling is the size of eQVzz/h, for the isotope's tabulated quadrupole moment Q (Stone, IAEA, INDC(NDS)-0833, 2021). A site's number counts its element's sites in the structure's order.", "Spin–orbit coupling is left out, which can move the gradients at and beside Te. In our tests it moved some heavy elements' by next to nothing, and Bi's in Bi₂Se₃ by over half.", "Our tests had no ²H.", "The remaining notes are on the crystal's structure and ground state.", "The gap in r²SCAN is typically 20 to 30% too narrow, by our tests.", "With spin–orbit coupling a gap in r²SCAN is usually too narrow, so it needn't be nearer the real one than the gap without."], "structure": {"cell": {"a": 4.285, "c": 8.952}, "sites": [["La", "1a", 0, 0, 0], ["La", "1d", "1/3", "2/3", 0.5], ["H", "1b", 0, 0, 0.5], ["Te", "2i", "2/3", "1/3", 0.2549], ["F", "1c", "1/3", "2/3", 0]], "relaxed_in": "r²SCAN", "starting_structure": "a calculated one from the Open Quantum Materials Database"}, "values": {"sites": {"La1": {"Vzz_1e21_V_per_m2": 10.6, "asymmetry": 0.0, "Vzz_axis": "along c", "isotope": "139La", "quadrupole_coupling_size_MHz": 52.9, "highest_NQR_line_MHz": 11.3}, "La2": {"Vzz_1e21_V_per_m2": 6.18, "asymmetry": 0.0, "Vzz_axis": "along c", "isotope": "139La", "quadrupole_coupling_size_MHz": 30.8, "highest_NQR_line_MHz": 6.59}, "H": {"Vzz_1e21_V_per_m2": -0.3, "asymmetry": 0.0, "isotope": "2H", "quadrupole_coupling_size_MHz": 0.021, "highest_NQR_line_MHz": 0.015}, "Te": {"Vzz_1e21_V_per_m2": 7.97, "asymmetry": 0.0}, "F": {"Vzz_1e21_V_per_m2": -5.5, "asymmetry": 0.0}}}, "ground_state": {"method": "r²SCAN", "program": "dft", "energy_above_hull_meV_per_atom": 11, "magnetic_order": "none"}, "run_times": {"this_property": ["r²SCAN single point with electric field gradients (6 atoms, 405 k-points): 14 s on 4 vCPUs (Intel Xeon)."]}}